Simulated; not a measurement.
{"formula": "WO3", "space_group": "P4/ncc", "property": "surface energy and band edges", "of": {"face": "(1 0 0)", "termination": "half a plane of WO, with O at 1.08 Å beneath it as cut"}, "method": {"name": "r²SCAN on a slab, with HSE06 for the band edges that are marked so", "program": "dft", "known_error": "In our tests on ten faces, ionisation energies were on average 0.4 eV off in HSE06 and 0.8 in r²SCAN, and up to 1.1 and 1.7 too low (MgO), and seven faces' affinities 0.3 and 0.4 eV off on average, and up to 0.9 and 1.2; the surface energy is untested."}, "notes": ["The band edges are the crystal's own, and leave out the face's states in the gap.", "The cut leaves half of one plane on each side, and a face that ends in a whole plane can have very different values.", "The cut breaks 14.5 W–O (1.90 to 2.23 Å) bonds per nm², for the two new faces together.", "The slab is bare and stoichiometric. A learned potential (PET-OMat) chose its cut and starting positions, from which r²SCAN relaxed it, with its middle held. A reconstruction may have been missed.", "The values leave out spin–orbit coupling.", "The remaining notes are on the crystal's structure and ground state.", "The gap in r²SCAN is typically 20 to 30% too narrow, by our tests."], "caution": "Some of these results are doubtful; see the notes after them.", "structure": {"origin_choice": 2, "cell": {"a": 5.221, "c": 7.947}, "sites": [["W", "4c", 0.25, 0.25, 0.2141], ["O", "4c", 0.25, 0.25, 0.4953], ["O", "8f", 0.0441, 0.9559, 0.25]], "relaxed_in": "r²SCAN", "starting_structure": "a calculated one from the Materials Project", "slab": {"atoms": 48, "thickness_A": 15.7, "surface_cell": {"a": 5.22, "b": 7.95, "gamma": 90.0}}}, "values": {"surface_energy_J_per_m2": 0.61, "ionisation_energy_eV": 8.74, "electron_affinity_eV": 7.21, "ionisation_energy_hse06_eV": 9.53, "electron_affinity_hse06_eV": 7.16, "gap_at_face_eV": 1.4, "filled_surface_states_above_valence_top_eV": 0.13, "tensile_surface_stress_averaged_over_directions_N_per_m": 0.7, "outer_atoms_move_out_from_slab_middle_A": {"W": -0.9, "O": 0.78}}, "measured": ["Measured on WO3 (P21/c): electron affinity 6.4 eV."], "ground_state": {"method": "r²SCAN", "program": "dft", "energy_above_hull_meV_per_atom": 5, "magnetic_order": "none"}, "notes_on_the_results": {"notes": ["Relaxing forms new W–O bonds of 1.92 Å in place of severed ones.", "It moves W atoms by up to 1.8 Å, so the values are of a face that has rearranged, and may no longer end as it was cut.", "The surface energy isn't converged with thickness: a thinner slab gives 0.7 J/m².", "The remaining notes are on the crystal's structure and ground state.", "The crystal lies 5 meV per atom above another structure of this formula, a measured one (COD 2106293) in space group P-1."]}, "run_times": {"this_property": ["The learned potential PET-OMat, first guess at the structure, which DFT may not use (16 atoms): 16 s on 4 vCPUs (AMD EPYC).", "The learned potential PET-OMat, screening and relaxations of candidate slabs, 3 runs (at most 128 atoms): from 2.1 min (1 face) to 10 min (13 faces) on 16 vCPUs (Intel Xeon), summing to 16 min.", "r²SCAN relaxation in a fixed cell, 6 runs (cell with vacuum): from 11 s (32 atoms, 16 k-points, 7 steps) to 93 s (96 atoms, 8 k-points, 10 steps) on 16 vCPUs (AMD EPYC), summing to 4.1 min.", "r²SCAN single point, 4 runs (cell with vacuum): from 13 s (48 atoms, 16 k-points) to 63 s (64 atoms, 8 k-points) on 16 vCPUs (AMD EPYC), summing to 2.2 min.", "r²SCAN single point, 8 runs: from 6 s (16 atoms, 4×4×4 k-mesh) to 33 s (32 atoms, 12 k-points, cell with vacuum) on 4 vCPUs (AMD EPYC), summing to 2.1 min.", "r²SCAN single point with band energies, 3 runs (cell with vacuum): from 20 s (48 atoms, 16 k-points, bands at 20 k-points) to 70 s (96 atoms, 8 k-points, bands at 18 k-points) on 16 vCPUs (AMD EPYC), summing to 2.4 min.", "r²SCAN single point with band energies, 2 runs (16 atoms, bands at 1 k-point): 6 s (75 k-points) and 6 s (32 k-points) on 4 vCPUs (AMD EPYC).", "HSE06 single point with band energies (16 atoms, 75 k-points, bands at 1 k-point): 23 s on 16 vCPUs (AMD EPYC).", "HSE06 single point, 3 runs (cell with vacuum): from 1.8 min (32 atoms, 9 k-points) to 8.2 min (64 atoms, 3 k-points) on 16 vCPUs (AMD EPYC), summing to 14 min.", "Together these used 11 vCPU-hours.", "These runs were for 3 cuts of its faces together."]}}